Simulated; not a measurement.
{"formula": "Hf4TiC5", "space_group": "I4/m", "property": "orbital make-up of the electronic states", "method": {"name": "r²SCAN, with Löwdin's projections of the states", "program": "our DFT code", "known_error": "In our tests on 61 crystals, our DFT code and VASP agreed within 0.05 eV on a centre and 1 point on a share nine times in ten, but another choice of orbitals often changes a share by 10 to 60% of itself, and typically moves a centre by 0.1 eV, or by 0.3 for an early metal's d and 0.7 for a metal's p."}, "notes": ["Our DFT code projects the states on free atoms' orbitals, made orthogonal by Löwdin's method, and our own script averages over energy, so counts and shares are approximate.", "A shell's centre is the mean energy of the middle 80% of its filled states, over all its element's atoms, and its marks are the means around their 10% and 90% points. Its count includes its share of the bonds, so a formally empty shell has one too.", "Energies are from the Fermi level, and states are counted down to −17 eV. A shell may have gaps between its marks, so its centre is a mean and needn't be a level. Weight in a distant band can pull a mark far out, and the centre too.", "Densities of states are of both spins, and are converged to about 5%, except beside narrow peaks and in dips. Those at the Fermi level are averaged over about 0.1 eV, so beside a steep edge they take in its tail.", "The rest of the states lies in shells that aren't named, such as most elements' outer s, or in no orbital, as between the atoms. Most metals' empty p shells aren't projected on, so their neighbours' counts and shares take in part of that weight.", "These states are calculated without spin–orbit coupling, which would split Hf 5d."], "values": {"filled_shells": {"Hf 5d": {"electrons_per_atom": 2.8, "centre_eV": null, "lower_mark_eV": null, "upper_mark_eV": -1.5}, "Ti 3d": {"electrons_per_atom": 2.6, "centre_eV": -2.72, "lower_mark_eV": null, "upper_mark_eV": -1.3}, "C 2p": {"electrons_per_atom": 3.3, "centre_eV": -2.87, "lower_mark_eV": -4.8, "upper_mark_eV": -1.2}}, "states_at_the_fermi_level_per_eV_per_atom": 0.12, "mean_states_per_eV_per_atom_in_ranges_from_the_fermi_level": {"−1.5 to 0 eV": 0.24, "−0.3 to 0 eV": 0.12, "0 to 0.3 eV": 0.12, "0 to 1.5 eV": 0.19}, "shares_at_the_fermi_level_percent": {"C 2p": 61, "Hf 5d": 25, "Ti 3d": 10, "the rest": 3}, "states_at_the_fermi_level_per_eV_per_atom_of_its_element": {"Hf 5d": 0.075, "Ti 3d": 0.13, "C 2p": 0.15}}, "structure": {"cell": {"a": 7.248, "c": 4.592}, "sites": [["Hf", "8h", 0.2013, 0.3999, 0], ["Ti", "2a", 0, 0, 0], ["C", "2b", 0, 0, 0.5], ["C", "8h", 0.0987, 0.7049, 0]], "relaxed_in": "r²SCAN", "starting_structure": "a calculated one from the Alexandria database"}, "ground_state": {"method": "r²SCAN", "program": "our DFT code", "energy_above_hull_meV_per_atom": 34, "magnetic_order": "none"}, "notes_on_the_results": {"notes": ["Part of Hf 5d lies far down, among the s bands, which pull its lower mark down to −10.5 eV, and can pull its centre too, which comes out at −3.87 eV, so neither is given as a value.", "Part of Ti 3d lies far down, among the s bands, which pull its lower mark down to −7.2 eV, so that isn't given as a value.", "Within 1.5 eV of the Fermi level the density of states, per eV and atom and averaged over about 0.1 eV, is highest (0.43) at the lower end of that range. Within 1.5 eV of the Fermi level it is lowest (0.11) at −0.15 eV."]}, "run_times": {"this_property": ["Our DFT code, r²SCAN single point with density of states (10 atoms, 9×9×9 k-mesh, 17×17×17 k-mesh for the density of states): 34 s on 16 vCPUs (AMD EPYC)."]}}